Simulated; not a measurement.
{"formula": "NbIrGa", "space_group": "P-6m2", "property": "relaxed structure and formation energy", "method": {"name": "r²SCAN", "program": "dft", "known_error": "On alloys and other crystals with few anions or none in our tests, it missed measured formation enthalpies by 0.05 eV per atom and volumes by 1.5% on average. Its competing phases and elements may have used any of our builds. Put on one zero, their energies agreed within 0.13 meV per atom in nine of ten, but about one magnetic run in fifty ended in another state."}, "notes": ["A learned potential took the relaxation's first steps, and DFT finished it. No distortion of lower symmetry was looked for, except any that an order of spins or orbitals brings, so the crystal may be unstable against one.", "The values with spin–orbit coupling rest on a further run, with no atom moved. All the others leave it out.", "The hull is built from a list of measured and predicted phases of these elements, in the same method. Most of those were relaxed by a learned potential and then loosely by DFT, which in a few left the potential's cell as it was.", "In our tests the cohesive energies of 22 transition metals missed by 0.4 eV per atom on average, and a compound carries its elements' errors in proportion.", "The states at the Fermi level are averaged over about 0.1 eV.", "The formation energy is relative to bcc Nb, fcc Ir and α-Ga."], "caution": "Some of these results are doubtful; see the notes after them.", "values": {"formation_energy_eV_per_atom": -0.619, "energy_above_hull_meV_per_atom": 16, "cohesive_energy_eV_per_atom": 6.08, "band_gap_eV": 0.0, "states_at_fermi_level_per_eV_per_atom": 0.37, "unenhanced_sommerfeld_coefficient_mJ_per_K2_per_mol_of_atoms": 0.87, "density_g_per_cm3": 12.74, "volume_Å3_per_atom": 15.42, "magnetic_order": "none", "formation_energy_with_spin_orbit_eV_per_atom": -0.617, "band_gap_with_spin_orbit_eV": 0.0, "states_at_fermi_level_with_spin_orbit_per_eV_per_atom": 0.38, "dimensions_of_bonding": 3, "is_polar": false, "nearest_neighbours_Å": {"Ir–Ga": 2.5, "Nb–Nb": 2.85}, "neighbours": {"Nb": "2 Nb at 2.85 Å, 6 Ir at 2.88 Å and 6 Ga at 2.88 Å", "Ir": "3 Ga at 2.50 Å, 2 Ir at 2.85 Å and 6 Nb at 2.88 Å", "Ga": "3 Ir at 2.50 Å, 2 Ga at 2.85 Å and 6 Nb at 2.88 Å"}, "lowest_mixture_of_other_formulas": [{"formula": "Nb2IrGa3", "space_group": "P6_3/mmc", "share_of_atoms": 0.588, "formation_energy_eV_per_atom": -0.512, "structure_is_by_analogy": true}, {"formula": "NbIr3", "space_group": "P6_3/mmc", "share_of_atoms": 0.314, "formation_energy_eV_per_atom": -0.687, "structure_is_by_analogy": true}, {"formula": "Nb3Ga2", "space_group": "P4/mbm", "share_of_atoms": 0.098, "formation_energy_eV_per_atom": -0.449, "structure_is_from": "the Materials Project"}], "energy_above_that_mixture_meV_per_atom": -58}, "structure": {"cell": {"a": 4.326, "c": 2.854}, "sites": [["Nb", "1a", 0, 0, 0], ["Ir", "1d", "1/3", "2/3", 0.5], ["Ga", "1f", "2/3", "1/3", 0.5]], "relaxed_in": "r²SCAN", "before_relaxation": {"source": "a calculated one from the Alexandria database", "space_group": "P-6m2", "cell": {"a": 4.364, "c": 2.87}, "sites": [["Nb", "1a", 0, 0, 0], ["Ir", "1d", "1/3", "2/3", 0.5], ["Ga", "1f", "2/3", "1/3", 0.5]]}}, "notes_on_the_results": {"notes": ["The crystal lies 16 meV per atom above another structure of this formula, one from OQMD in space group P-62m. That structure has a formation energy of −0.635 eV per atom and 15.5 Å³ per atom, and is listed with 9 atoms in its primitive cell. On its own mesh of k-points, that structure's gap is zero in r²SCAN.", "The NbIr₃ in the mixture lies 9 meV per atom below a measured form, which is in space group Pm-3m (COD 1538111).", "No lower state came from starting with parallel or opposed spins."]}, "run_times": {"relaxation_and_ground_state": ["The learned potential PET-MAD, first guess at the structure, which DFT may not use (3 atoms): 17 s on 4 vCPUs (AMD EPYC).", "r²SCAN single point, 8 runs: from 5 s (3 atoms, 216 k-points, spin-polarised) to 15 s (6 atoms, 384 k-points, spin-polarised, light settings) on 4 vCPUs (AMD EPYC), summing to 69 s.", "r²SCAN relaxation, 2 runs (3 atoms, 5 steps): 10 s (1,053 k-points) and 19 s (5,175 k-points) on 4 vCPUs (AMD EPYC).", "r²SCAN single point with band energies (3 atoms, 1,134 k-points, bands at 344 k-points): 9 s on 4 vCPUs (AMD EPYC).", "r²SCAN single point with density of states (3 atoms, 3,380 k-points): 16 s on 4 vCPUs (AMD EPYC).", "r²SCAN+SOC single point with density of states (3 atoms, 3,380 k-points): 17 s on 16 vCPUs (AMD EPYC).", "Together these used 14 vCPU-minutes."]}}